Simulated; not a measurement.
{"formula": "BaTe", "space_group": "P6_3/mmc", "property": "point defect", "of": {"defect": "Na on Ba's site"}, "method": {"name": "HSE06 supercell at one k-point, with the atoms held where r²SCAN+rVV10 left them after a search in PBEsol, and corrected for its size", "program": "VASP 6.6.1, with our DFT code for the band gap and the permittivities, and pydefect 0.10.1 for the correction", "known_error": "Only two deep acceptors' levels were checked, which were 0.06 and 0.13 eV deeper than measured; it binds localised holes less deeply than our study in r²SCAN, by up to 2 eV in the widest gaps."}, "notes": ["Charges from +1 to −1 were calculated, in a supercell of 48 atoms whose images lie 9.6 Å apart. There, at one mean-value k-point, away from Γ, VASP relaxed ten defect structures with PBEsol, and then, with r²SCAN+rVV10, the best at each charge that the defect held. A relaxation stops, often at its first step in the second functional, once it is predicted to gain under 4 meV more in the first or 8 meV in the second, and that gain is counted. One that runs out of steps may have up to 50 meV left. The size correction (after Kumagai and Oba) uses a static permittivity of 9.3 to 13.2 by axis.", "This Na has no valence electron left to give once the defect's charge is −1, so at +1 the further holes are on the host's atoms. Only the nearest neighbours are listed, so longer bonds may be left out.", "The remaining notes are on the crystal's structure and ground state.", "The gap in r²SCAN+rVV10 is typically 20 to 30% too narrow, by our tests."], "caution": "Some of these results are doubtful; see the notes after them.", "values": {"host_band_gap_eV": 2.01, "stable_charges": [1, -1], "further_charges_may_be_stable": true, "transition_levels": [{"charges": "+1/-1", "above_valence_band_eV": 0.15, "below_conduction_band_eV": 1.86}]}, "structure": {"cell": {"a": 4.803, "c": 8.586}, "sites": [["Ba", "2c", "1/3", "2/3", 0.25], ["Te", "2a", 0, 0, 0]], "relaxed_in": "r²SCAN+rVV10", "starting_structure": "a calculated one from the Alexandria database"}, "ground_state": {"method": "r²SCAN+rVV10", "program": "our DFT code", "energy_above_hull_meV_per_atom": 79, "magnetic_order": "none"}, "notes_on_the_results": {"notes": ["VASP then ran HSE06 on four of the defect's structures and on the perfect cell, with the atoms held. Those are the states that were stable in r²SCAN or might become so, and the hybrid hasn't tested any other charge. The valence-band top is the perfect cell's highest level, moved by r²SCAN's step from its k-point to the true top, and the gap of 2.0 eV is HSE06's by our DFT code. These values leave out spin–orbit coupling, which narrows the ground state's gap by 0.09 eV.", "As the Fermi level rises through the gap, the defect's charge goes from +1 to −1. (+1/−1) lies 0.15 eV above the valence-band top and 1.86 eV below the conduction-band bottom. It takes more than one electron at once (negative U), and there the charge 0 lies 0.11 eV higher.", "Counting from the valence-band top, the study from r²SCAN+rVV10's energies, in the same gap, has (0/−1) at 0.20 eV. That study's energy at a charge of 0 isn't plain r²SCAN's, whose self-interaction tends to spread a carrier. The trapped hole's energy is taken from its orbital, as calculated in the same structure without that carrier.", "At a charge of −1, it has 6 Te at 3.51 Å, where Ba had 6 Te at 3.51 Å. At a charge of +1, it has 6 Te at 3.26 to 3.36 Å, where Ba had 6 Te at 3.51 Å, and lies 0.4 Å off the site, and 2 Te atoms have moved 0.7 to 0.8 Å towards the defect's site, and two Te have formed a bond of 2.87 Å.", "No starting structure put a second hole into the first one's distortion, so a state with two may lie lower than any here, which would deepen its level or add one.", "The remaining notes are on the crystal's structure and ground state.", "The crystal lies 79 meV per atom above another structure of this formula, a measured one (COD 9008602) in space group Fm-3m."]}, "run_times": {"this_property": ["Our DFT code, r²SCAN single point, 2 runs (4 atoms): 4 s (75 k-points) and 5 s (320 k-points) on 4 vCPUs (AMD EPYC).", "Our DFT code, r²SCAN single point with band energies, 3 runs (4 atoms): from 5 s (75 k-points, bands at 19 k-points) to 7 s (144 k-points, bands at 4 k-points) on 4 vCPUs, summing to 19 s.", "Our DFT code, HSE06 single point with band energies (4 atoms, 75 k-points, bands at 1 k-point): 20 s on 16 vCPUs (Intel Xeon).", "Our DFT code, r²SCAN DFPT Γ-point phonons, permittivity and Born charges with their ground state (4 atoms, 144 k-points, 405-point k-mesh for the density and further k-points of its own for the field's response): 99 s on 4 vCPUs (Intel Xeon).", "pydefect, finite-size charge corrections, 18 runs: 2 to 6 s each on 4 vCPUs, summing to 58 s.", "Its runs, timed or not, include those on the perfect crystal, and the semilocal search for the defect's structures."]}}